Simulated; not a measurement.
{"material": "amorphous SiO₂/largely crystalline HfO₂ with an oxide layer of 75% Ba and 25% Sc", "family": "dipole layers between amorphous silica and largely crystalline hafnia", "design": {"dopant": "Ba", "codopant": "Sc", "share": 25}, "added_cations_1e14_per_cm2": {"Ba": 5.44, "Sc": 1.81}, "method": "Learned potentials made this structure. NEP89 quenched the two films, and PET-MAD relaxed them, and then, with every mass set to 25 u, melted the middle of the stack at 5000 K, held it at 3200 K for 4.5 ps, cooled it to 1400 K in 9 ps and then to 100 K, and relaxed it. r²SCAN at 500 eV (PAW, Γ point, dipole correction) then relaxed it for up to 12 steps, towards 0.12 eV/Å. Atoms tagged 0 stayed where the potentials put them, and those tagged 2 moved as one body. The undoped stacks' and crystalline oxides' values were calculated beforehand in the DFT code, with the same PAW files. A threshold shift is the vacuum step of a blank, which is the same stack with a layer of HfO₂, less this stack's.", "check_against_measurements": "This method missed its check: for six elements, differences between mean shifts were 0.32 V off, where 0.25 was allowed and predicting no change gives 0.44. That supports a large change's direction, and not its size. The other quantities are unchecked. No measured shift was compared for Ba. Measured with Sc alone, in other stacks: −0.05 V for a whole film of its oxide, with fixed charge taken out (Adachi et al., ECS Transactions 11(4), 157, 2007).", "limits": "There is no silicon channel, gate metal or fixed charge, and the layer was put at the interface by hand. The potentials have no explicit long-range electrostatics. PET-MAD's energies favour large dipoles more than r²SCAN's do, so it probably exaggerates differences between layers. The slab's free faces can set its gap. The melt's height is fixed by an assumed volume for each oxide, which the added thickness mostly repeats.", "note": "This is one small glass. Its step scatters from glass to glass by 0.6 to 1.2 V, depending on the layer, so only the mean of many is a prediction. A state's shares are as the DFT code divides it among the atoms, and another division would give other shares.", "zero_of_the_shifts": "The blank only adds HfO₂ to HfO₂, which should shift nothing, yet its vacuum step lies 0.26 ± 0.05 V from that of the stack with no layer, for an unknown cause. So the zero of these shifts is unsure by about that much, and those from the blank were mostly more negative than the measured ones.", "threshold_shift_of_all_cells_V": {"mean": -1.13, "standard_error": 0.088, "cells": 126, "mean_from_the_stack_with_no_layer": -0.873}, "r2SCAN": {"vacuum_step_hafnia_less_silica_eV": 0.205, "slab_gap_eV": 3.893, "highest_filled_state_shares": {"O": 0.91, "Si": 0.0, "Hf": 0.02, "Ba": 0.07, "Sc": 0.0}, "lowest_empty_state_shares": {"O": 0.69, "Si": 0.26, "Hf": 0.0, "Ba": 0.04, "Sc": 0.0}, "threshold_shift_V": -1.001, "largest_force_left_eV_per_angstrom": 0.11, "dopants": {"Ba": {"effective_coordination_number": 5.39, "oxygen_bond_angstrom": 2.71, "share_of_its_oxygens_on_Si": 0.31, "share_of_its_oxygens_on_Hf": 0.79}, "Sc": {"effective_coordination_number": 5.22, "oxygen_bond_angstrom": 2.067, "share_of_its_oxygens_on_Si": 0.36, "share_of_its_oxygens_on_Hf": 0.64}}, "Si_O_Si_bridges": 44, "oxygens_on_one_Si": 8, "O_O_bonds": 0}, "structure_from_the_learned_potentials": {"cell_angstrom": [10.5, 10.5, 30.0], "elements": "O Si O O Si O O O Si O O O Si Si O O Si O O Si Si Si O O O O O O O Si Si O O Si O Si Si O Si O O O O O O O Si O O Si O Si O Si O Si O O O Si O O O Si O O Si Si O O O O O O Hf O O Hf O Hf O Hf O O Hf O O O O O O Hf O O Hf Hf O O Hf O Hf O O O O O O Hf Hf Hf O Hf O Hf Hf O Hf O O O O Hf O O O Hf Hf O O Hf O O O Hf O O Hf O O O Hf O O O O O O O O Ba Sc Sc O Ba Ba O O Ba O Ba Ba", "tags": "11101001111001111000000001101101110011010000100011111010011010010000101122212222121121212211212111112211211111222112112211221221122212111222122111111111111111111", "positions_angstrom": [[1.127, 7.379, 10.406], [10.147, 7.473, 16.407], [5.986, 6.187, 9.36], [5.727, 4.44, 7.586], [4.072, 8.049, 11.989], [9.86, 3.636, 6.187], [4.069, 10.345, 7.925], [7.738, 7.92, 10.878], [0.722, 1.763, 12.191], [6.863, 3.922, 9.998], [5.117, 7.534, 13.084], [3.89, 1.062, 5.583], [5.192, 7.603, 6.371], [6.126, 1.168, 11.139], [0.916, 4.777, 10.205], [3.196, 5.792, 9.472], [1.585, 6.097, 9.52], [2.062, 2.992, 5.936], [9.553, 6.292, 6.345], [6.739, 4.906, 8.744], [4.602, 10.347, 6.38], [10.162, 10.208, 6.813], [0.714, 2.523, 8.123], [4.682, 3.587, 5.499], [3.867, 2.398, 7.841], [1.846, 10.072, 18.52], [2.278, 1.357, 12.542], [0.279, 1.008, 6.015], [8.913, 2.348, 9.395], [8.534, 8.681, 9.619], [3.622, 2.554, 6.222], [2.759, 7.086, 12.258], [4.81, 1.516, 12.063], [7.882, 9.357, 11.752], [6.201, 0.14, 6.548], [4.479, 6.776, 9.214], [1.161, 7.349, 12.056], [0.54, 1.543, 10.583], [4.22, 1.172, 8.867], [3.201, 0.921, 10.109], [7.399, 4.626, 5.611], [4.439, 8.884, 5.673], [8.222, 4.952, 8.058], [5.248, 6.187, 5.576], [5.675, 1.363, 9.582], [1.017, 6.368, 8.052], [5.783, 4.693, 5.994], [9.318, 7.638, 8.68], [0.253, 5.992, 12.429], [0.114, 4.6, 11.608], [3.637, 9.62, 12.12], [3.44, 0.647, 11.7], [10.153, 1.06, 13.092], [8.778, 4.847, 6.511], [6.489, 10.146, 11.463], [7.301, 9.563, 7.05], [8.658, 9.953, 6.272], [0.827, 3.407, 12.43], [0.625, 8.612, 12.801], [10.303, 7.266, 7.436], [7.393, 2.072, 11.568], [10.142, 0.188, 8.367], [4.367, 7.405, 7.741], [8.131, 3.115, 10.573], [7.586, 9.566, 8.653], [0.325, 8.695, 6.782], [10.347, 1.604, 9.134], [0.586, 2.57, 6.507], [9.061, 4.173, 11.392], [6.732, 8.081, 6.648], [9.087, 9.822, 10.695], [4.427, 7.878, 10.403], [8.796, 9.372, 22.487], [5.297, 6.65, 22.686], [1.798, 8.124, 24.072], [9.119, 5.291, 18.806], [3.539, 1.728, 24.496], [0.044, 0.287, 22.966], [5.29, 4.12, 22.489], [0.044, 5.536, 22.973], [7.027, 5.229, 20.888], [5.299, 8.123, 24.076], [5.035, 2.146, 19.508], [3.569, 6.082, 16.938], [7.045, 0.286, 22.973], [9.474, 7.702, 17.862], [7.043, 1.725, 24.501], [2.587, 5.804, 14.539], [0.047, 9.419, 24.439], [1.795, 6.649, 22.684], [5.154, 4.859, 18.668], [8.831, 4.163, 20.361], [1.794, 1.4, 22.68], [8.636, 0.273, 18.687], [8.791, 2.872, 24.077], [3.531, 6.168, 18.982], [2.07, 7.461, 19.645], [3.53, 4.96, 20.725], [6.855, 1.242, 18.766], [0.82, 10.407, 15.566], [1.791, 2.872, 24.073], [7.05, 9.419, 24.449], [6.203, 7.413, 15.78], [1.864, 3.49, 16.187], [3.547, 6.98, 24.496], [10.363, 2.922, 20.028], [4.787, 7.568, 19.473], [5.52, 3.908, 20.333], [1.597, 9.307, 20.364], [1.68, 5.377, 16.207], [0.044, 1.725, 24.497], [3.545, 5.536, 22.971], [8.796, 6.65, 22.685], [0.138, 6.612, 19.191], [1.612, 3.822, 20.302], [8.794, 1.403, 22.684], [4.432, 6.767, 15.096], [1.596, 5.131, 18.627], [3.549, 9.422, 24.447], [0.048, 6.977, 24.5], [3.528, 10.21, 20.732], [8.803, 9.624, 20.301], [5.302, 9.37, 22.491], [5.295, 1.399, 22.687], [1.252, 7.701, 16.737], [8.798, 8.123, 24.074], [7.044, 5.535, 22.974], [0.116, 5.4, 20.894], [7.37, 2.982, 19.712], [3.544, 0.286, 22.97], [7.035, 4.168, 24.45], [1.801, 9.371, 22.486], [0.101, 0.116, 20.882], [5.291, 2.874, 24.075], [7.024, 0.197, 20.875], [6.61, 1.691, 16.912], [2.289, 9.581, 16.498], [8.786, 4.122, 22.492], [7.049, 6.976, 24.501], [1.792, 4.121, 22.49], [5.555, 9.144, 20.371], [0.037, 4.168, 24.446], [3.54, 4.171, 24.447], [2.4, 2.41, 19.239], [3.557, 0.65, 16.848], [5.235, 4.982, 14.53], [10.182, 5.877, 15.991], [5.487, 10.174, 18.663], [3.646, 8.678, 15.387], [3.581, 4.293, 12.833], [10.147, 9.766, 14.045], [3.594, 0.825, 18.891], [7.335, 8.263, 20.102], [0.319, 1.842, 17.568], [5.859, 10.011, 15.681], [10.282, 8.185, 20.363], [9.39, 8.3, 15.278], [7.741, 6.64, 13.909], [8.163, 9.284, 13.294], [7.032, 6.671, 18.134], [4.55, 3.279, 16.614]]}, "structure_after_r2SCAN": {"cell_angstrom": [10.5, 10.5, 30.0], "elements": "O Si O O Si O O O Si O O O Si Si O O Si O O Si Si Si O O O O O O O Si Si O O Si O Si Si O Si O O O O O O O Si O O Si O Si O Si O Si O O O Si O O O Si O O Si Si O O O O O O Hf O O Hf O Hf O Hf O O Hf O O O O O O Hf O O Hf Hf O O Hf O Hf O O O O O O Hf Hf Hf O Hf O Hf Hf O Hf O O O O Hf O O O Hf Hf O O Hf O O O Hf O O Hf O O O Hf O O O O O O O O Ba Sc Sc O Ba Ba O O Ba O Ba Ba", "tags": "11101001111001111000000001101101110011010000100011111010011010010000101122212222121121212211212111112211211111222112112211221221122212111222122111111111111111111", "positions_angstrom": [[1.142, 7.337, 10.39], [10.448, 7.273, 16.375], [5.989, 6.187, 9.35], [5.727, 4.44, 7.586], [4.113, 7.984, 11.994], [9.86, 3.636, 6.187], [4.069, 10.345, 7.925], [7.756, 7.89, 10.881], [0.724, 1.7, 12.196], [6.865, 3.914, 9.987], [5.209, 7.446, 13.014], [3.89, 1.062, 5.583], [5.192, 7.603, 6.371], [6.15, 1.117, 11.153], [0.946, 4.73, 10.189], [3.21, 5.769, 9.428], [1.603, 6.061, 9.509], [2.062, 2.992, 5.936], [9.553, 6.292, 6.345], [6.739, 4.906, 8.744], [4.602, 10.347, 6.38], [10.162, 10.208, 6.813], [0.714, 2.523, 8.123], [4.682, 3.587, 5.499], [3.867, 2.398, 7.841], [2.23, 9.811, 18.448], [2.286, 1.3, 12.519], [0.279, 1.008, 6.015], [8.907, 2.336, 9.376], [8.528, 8.672, 9.631], [3.622, 2.554, 6.222], [2.8, 7.018, 12.228], [4.825, 1.445, 12.068], [7.939, 9.297, 11.8], [6.201, 0.14, 6.548], [4.479, 6.776, 9.214], [1.212, 7.296, 12.034], [0.535, 1.519, 10.579], [4.22, 1.172, 8.867], [3.211, 0.896, 10.109], [7.399, 4.626, 5.611], [4.439, 8.884, 5.673], [8.222, 4.952, 8.058], [5.248, 6.187, 5.576], [5.68, 1.325, 9.592], [1.017, 6.368, 8.052], [5.783, 4.693, 5.994], [9.318, 7.638, 8.68], [0.295, 5.943, 12.415], [0.145, 4.55, 11.594], [3.65, 9.559, 12.136], [3.456, 0.579, 11.696], [10.188, 0.96, 13.103], [8.778, 4.847, 6.511], [6.556, 10.121, 11.53], [7.301, 9.563, 7.05], [8.658, 9.953, 6.272], [0.81, 3.346, 12.436], [0.675, 8.576, 12.742], [10.303, 7.266, 7.436], [7.394, 2.066, 11.56], [10.142, 0.188, 8.367], [4.367, 7.405, 7.741], [8.131, 3.103, 10.563], [7.586, 9.566, 8.653], [0.325, 8.695, 6.782], [10.347, 1.604, 9.134], [0.586, 2.57, 6.507], [9.081, 4.156, 11.365], [6.732, 8.081, 6.648], [9.102, 9.795, 10.707], [4.429, 7.875, 10.388], [9.206, 9.04, 22.404], [5.706, 6.317, 22.604], [2.207, 7.791, 23.99], [9.509, 4.997, 18.726], [3.948, 1.396, 24.413], [0.453, -0.045, 22.883], [5.699, 3.788, 22.407], [0.453, 5.204, 22.89], [7.424, 4.926, 20.796], [5.708, 7.791, 23.994], [5.434, 1.85, 19.449], [3.901, 5.837, 16.859], [7.454, -0.047, 22.891], [9.812, 7.484, 17.85], [7.452, 1.393, 24.418], [2.804, 5.749, 14.486], [0.456, 9.086, 24.357], [2.204, 6.317, 22.602], [5.523, 4.557, 18.572], [9.226, 3.866, 20.287], [2.203, 1.067, 22.598], [9.038, -0.002, 18.602], [9.2, 2.54, 23.994], [3.916, 5.882, 18.908], [2.449, 7.18, 19.524], [3.926, 4.667, 20.641], [7.251, 0.955, 18.691], [1.1, 10.231, 15.502], [2.2, 2.539, 23.991], [7.459, 9.087, 24.367], [6.499, 7.182, 15.705], [2.237, 3.309, 15.948], [3.956, 6.647, 24.413], [10.77, 2.634, 19.964], [5.169, 7.273, 19.398], [5.915, 3.618, 20.25], [2.003, 9.008, 20.293], [1.984, 5.178, 16.159], [0.453, 1.392, 24.414], [3.954, 5.204, 22.888], [9.205, 6.318, 22.603], [0.509, 6.337, 19.131], [2.008, 3.545, 20.223], [9.203, 1.07, 22.601], [4.699, 6.585, 15.042], [1.961, 4.849, 18.52], [3.958, 9.089, 24.365], [0.457, 6.645, 24.418], [3.928, 9.915, 20.644], [9.207, 9.32, 20.209], [5.711, 9.038, 22.408], [5.704, 1.066, 22.604], [1.556, 7.521, 16.638], [9.207, 7.791, 23.991], [7.453, 5.202, 22.892], [0.518, 5.1, 20.807], [7.772, 2.695, 19.616], [3.953, -0.047, 22.888], [7.444, 3.835, 24.368], [2.21, 9.038, 22.404], [0.506, -0.191, 20.789], [5.7, 2.541, 23.993], [7.432, -0.109, 20.78], [6.993, 1.455, 16.85], [2.592, 9.396, 16.428], [9.195, 3.79, 22.41], [7.458, 6.643, 24.419], [2.201, 3.788, 22.408], [5.953, 8.856, 20.281], [0.446, 3.835, 24.364], [3.949, 3.838, 24.365], [2.81, 2.176, 19.111], [3.889, 0.447, 16.765], [5.458, 4.821, 14.374], [10.472, 5.676, 15.965], [5.872, 9.886, 18.559], [3.959, 8.495, 15.348], [3.615, 4.08, 12.925], [10.28, 9.66, 14.103], [3.987, 0.554, 18.821], [7.725, 7.971, 19.997], [0.677, 1.61, 17.533], [6.194, 9.789, 15.644], [10.689, 7.878, 20.332], [9.647, 8.1, 15.264], [7.992, 6.434, 13.863], [8.258, 9.17, 13.332], [7.411, 6.358, 18.068], [4.89, 3.016, 16.534]]}, "run_times": ["melt and quench of 2 cells with the learned potential PET-MAD, 64 runs (161 atoms): 2,143 to 4,355 s each on 4 vCPUs (AMD EPYC, Intel Xeon).", "r²SCAN relaxation, 127 runs (161 atoms): 105 to 1,159 s each on 16 vCPUs (AMD EPYC, Intel Xeon).", "HSE06 single point, 4 runs (161 atoms): 403 to 1,160 s each on 16 vCPUs (AMD EPYC, Intel Xeon)."]}